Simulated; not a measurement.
{"material": "amorphous Er₀.₉Si₀.₁O₁.₁₃N₀.₂₈ on GaN", "family": "amorphous insulators on GaN and silicon carbide", "design": {"channel": "GaN", "host": "Er", "guest": "Si", "share": 0.1, "nitrogen": 0.2}, "what": "band alignment of amorphous Er₀.₉Si₀.₁O₁.₁₃N₀.₂₈ on GaN(0001)", "method": "The line-up is the mean of 10 stacks in r²SCAN, and the insulator's edges are the median of 6 vibrating cells in dielectric-dependent PBE0. All were quenched with the learned potential PET-MAD. The channel's edges are HSE06's, with spin–orbit coupling. The code is our DFT code, but for the channel's lattice and spin–orbit shift and the permittivity, which are VASP's. The interfaces are abrupt, with no interlayer. A stack has a gap if r²SCAN gives it over 0.3 eV at its one k-point. The others are averaged in, and the barriers are unsound if they are the majority. The optical permittivity is from r²SCAN in VASP.", "check_against_measurements": {"summary": "Barriers for holes were compared with 18 photoemission values from three groups, mostly of simple oxides on GaN. A change of insulator within one group's values was 0.63 eV off, against 1.03 eV for predicting no change, but among the metal oxides alone it was hardly better than predicting no change. Barriers for electrons failed the same check (1.6 eV off, no better than no change), and oxynitrides, the interface's own dipole and the other properties are unchecked.", "properties": {"barrier for holes": {"bar": "missed, with an error in a change of 0.63 eV, where 0.5 was allowed and predicting no change gives 1.03", "least_change_taken_as_resolved": "0.65 eV"}}, "failed": {"barrier for electrons": "an error in a change of 1.63 eV, against a bar of 0.50 and 1.60 for predicting no change"}}, "known_limit": "Against 12 measured cases on GaN and SiC, ten of this method's conduction edges were within about 0.8 eV, as often high as low. MgO's was about 3 eV too low, and that of an oxide of Al and Ti 1.5 eV too high. So a change in the barrier for electrons between insulators was no better than predicting none. Where our DFT code holds a lanthanide's 4f shell in the core, it uses pslibrary's PAW files with an added f projector. That projector was set by agreement with VASP, so a repeat in VASP isn't wholly independent.", "caveats": ["The learned potential treated Er as Y. DFT has Er with its 4f shell in the core, so the edges leave out any 4f levels.", "By our own rule, a cell is partly crystallised if its cations' strongest Bragg peak is over half a perfect crystal's. Glassy ones have 0.15 to 0.4 of it, and some lie between.", "The hybrid's gaps of these glasses can miss those of real films by about 2 eV either way. Silica's is 9.9 eV against a measured 8.9 (Afanas'ev and Stesmans, 2000), and MgO's barriers on GaN are 2.3 eV for holes and 0.1 for electrons, against a measured 1.2 and 2.8 (Supardan and colleagues, 2019)."], "percent_of_stacks_with_a_gap": 80.0, "channel_gap_ev": 3.154, "values": {"electron_barrier_ev": 1.724, "hole_barrier_ev": -0.693, "insulator_gap_ev": 4.185, "density_g_cm3": 8.412, "optical_permittivity": 4.172}, "standard_errors_of_sampling": {"electron_barrier_ev": 0.198, "hole_barrier_ev": 0.182, "insulator_gap_ev": 0.095, "density_g_cm3": 0.072, "optical_permittivity": 0.037}, "partly_crystallised_but_counted_with_the_rest": {"stacks": "2 of 10", "cells_of_the_glass": "0 of 6"}, "definitions": "The barrier for holes is the channel's valence edge less the insulator's, and that for electrons is the insulator's conduction edge less the channel's. By our own rule, the glass's valence edge passes over one filled level for every 20 anions, which in oxides usually puts it 0.2 to 0.7 eV under the highest, and with nitrogen can put it further. Its conduction edge passes over up to as many empty levels that are spread over fewer than ten atoms.", "run_times": ["r²SCAN and HSE06 on the channel's crystal in our DFT code (4 atoms): 11 s on 16 vCPUs (Intel Xeon).", "melt, quench and vibrations of the glass with PET-MAD, 6 runs (101 atoms): 1,414 to 2,026 s each on 4 vCPUs (AMD EPYC).", "r²SCAN relaxation of the glass in our DFT code, 6 runs (101 atoms): 133 to 715 s each on 16 vCPUs (AMD EPYC, Intel Xeon).", "levels of the glass in our DFT code, once with HSE06 and twice with dielectric-dependent PBE0, 6 runs (101 atoms): 257 to 422 s each on 16 vCPUs (AMD EPYC, Intel Xeon).", "melt and quench of the insulator on the channel with PET-MAD, 10 runs (282 atoms): 724 to 2,826 s each on 16 vCPUs (AMD EPYC, Intel Xeon).", "r²SCAN relaxation of the stack in our DFT code, 10 runs (372 atoms): 563 to 1,812 s each on 16 vCPUs (AMD EPYC, Intel Xeon)."]}